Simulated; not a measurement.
{"film": "amorphous Ga₂O₃", "defect": "an added O₂ molecule", "series": "O₂ molecules in amorphous Ga₂O₃, from site to site", "method": "Plane-wave PAW DFT in our DFT code, at the one k-point (¼, ¼, ¼) and at the film's own fixed lattice. r²SCAN found the structures, with the middle of a smooth cutoff at 330 eV in the searches and then at 540 eV. HSE06, DD-PBE0 and HISS are single points at those structures, at 510 eV. DD-PBE0 has 1/ε∞ = 0.307 of exact exchange, by the film's calculated ε∞, and HISS is a double range-separated hybrid. An even number of electrons was relaxed without spin, and then tested for a lower magnetic state in r²SCAN, but not in the hybrids. \"HSE06, relaxed\" is no single point, but has each structure converged again in HSE06. At each charge DFT relaxed starting structures about the site. Where a first round of those gave a form of the wanted sort, with an even number of electrons, a learned potential proposed more. The lowest form of that sort was taken, which needn't be the lowest in the cell. Where hops were searched, it then settled, step by step, into any lower minimum that it reaches with its charge kept, either over less than 0.2 eV or, if that minimum is no hop away, by a way no higher than its lowest hop. The film wasn't annealed about it. The two added O stay bonded: as a molecule at 0, a superoxide at −1 and a peroxide at −2. Unlike other even forms, the molecule was relaxed with spin, as a triplet, and has to keep at least 1.4 of its spin of 2 on its own atoms. Two separate added O may lie lower, and so may the charge −4, as two oxide ions. The first starts lay within about 3.5 Å of the chosen O, and were followed wherever they relaxed to. No dispersion correction was added, which would lower a molecule's energy in the film. Its turning and rattling are treated as harmonic vibrations, which is crude in a wide void. A formation energy has the Fermi level at the same method's conduction edge, counts O from ½O₂ at rest, and has Kumagai and Oba's correction for a charge's images. A level (q/q′) is the Fermi level at which those charges' lowest forms tie. Unless they say otherwise, levels are counted from the same method's conduction edge in the perfect cell, with its atoms at rest, so a positive one is in the band. The valence edge is that cell's highest filled level, and a level under it means that the holes would rather be in the band. Two charges' forms may lie at different places, and what is calculated from both then includes the energy of that move. The edges are from a 2×2×2 mesh through Γ. Electrons that spread over more than a quarter of the atoms are the band's, and give no value. Atoms' charges and spins, lengths and harmonic wavenumbers are r²SCAN's, the last with all but the defect's own atoms held. A free energy adds the ideal gases, those atoms' modes and an O₂'s spin states, less the chosen O's three modes for each O of the film that those atoms include or replace, and no other change in the film's vibrations or edges. To see whether the glass itself had relaxed, each of r²SCAN's forms was undone and relaxed, which can miss a gain. A form one hop away wasn't, and may include one. It's the end of a hop that was recorded, and others may end lower. In, Ga and Zn count as bonded to O, F or N within 2.65, 2.35 and 2.5 Å, and to Cl within 0.35 more. Two anions are bonded within 2.1 Å, or 2.3 with Cl. A metal's count of O leaves out an added O₂. Its bond to O is broken or made if it passes that length by 0.15 Å on both sides. Coordinates are in Å from the middle of the defect's anions, or from the O that has most of a lone hole, as are a form's distances to the chosen site and to other forms. The film's change leaves out any atom that is added or taken out, with its bonds.", "film's_making": "The film is modelled by 8 cubic, periodic and stoichiometric cells of 180 atoms, with no surface and no hydrogen of their own. A learned potential cooled each from a melt, at 10 K/ps from 1,900 to 700 K, at no pressure. r²SCAN relaxed the cells to zero pressure, though a cube keeps a shear stress of about 1 GPa, and aged them: it put a vacancy (neutral, and +2) or a proton at each O, or a hydride beside each metal atom, relaxed, undid that and relaxed again, and kept any form that was over 0.04 eV lower with no O–O or metal–metal bond. A wider search can still find lower ones. A sputtered or ALD film isn't made so, and its structure may differ.", "known_errors": "At 30 sites of ten such defects in three compositions, r²SCAN's search was repeated with up to twice the starts and other random shakes. Of their 55 forms, 51 kept their energy within 0.05 eV. The other four differed by 0.3 to 0.5 eV (20 to 35% of r²SCAN's mean gap), two each way, so a search can miss a lower form. In cells four times as large, relaxed again in r²SCAN at the lower cutoff and with no new search, 55 formation energies moved by 0.13 eV, and 39 levels by 0.12 (root mean squares; both about 9% of that gap). Those of charged added O, of two holes and of two trapped electrons moved by up to 0.5. At the same structures, 16 r²SCAN levels differed in VASP by 0.04 eV, and 47 formation energies by 0.08 (root mean squares; 3 and 6% of that gap). From each method's conduction edge, 27 two-electron levels of added O, and of N, F or Cl in an O's place, lay on average 0.60 eV higher in r²SCAN than in the RPA with G₀W₀'s edge, and 0.42 higher in HSE06 (20 and 14% of G₀W₀'s gap). DD-PBE0's and HISS's differed from the RPA's by 2 and 4% of it (root mean squares).", "lab_check": "No energy or level of this defect in an amorphous film was compared with a measurement, so those and their trends with composition are unchecked. We found no sound measured energy of a peroxide of In, Ga or Zn. In crystals, the enthalpies of making Li₂O₂, SrO₂ and BaO₂ from their metals' oxides and O₂ were compared with measured ones, at 298 K and with r²SCAN's harmonic modes. HSE06's were too high by 0.29 eV for each added O (a root mean square; 49% of their size), which misses our bar of 0.2 eV, DD-PBE0's by 49%, HISS's by 41% and r²SCAN's by 27%. HSE06's changes between metals were off by 17% of the measured changes, within our bar of 50%. HSE06's gap of amorphous InGaZnO₄ is 21% under measured ones, and DD-PBE0's and HISS's are 8 to 9% over.", "cell": {"atoms": "Ga72 O108", "side_Å": 12.74, "film's_density_g/cm³": 5.26}, "site": "cell 3, site 82, an O that was chosen beside its cell's widest void", "cell's_gap_eV": {"r²SCAN": 2.41, "HSE06": 3.58, "DD-PBE0": 4.88, "HISS": 4.64, "HSE06, relaxed": 3.61}, "calculated_static_permittivity_in_the_correction": 11.1, "charges": [{"charge": "0", "starting_structures": "28, of which 4 shared their charge with a band, or had another spin on the molecule", "it_is": "a triplet O₂ molecule", "bonds": ["O–O at 1.216 Å"], "its_anions": [{"atom": "O", "its_metals_(and_how_many_O_each_has)": "none", "Bader_charge_e": -0.03, "spin": 0.95}, {"atom": "O", "its_metals_(and_how_many_O_each_has)": "none", "Bader_charge_e": -0.1, "spin": 0.86}], "from_the_chosen_site_Å": 2.81, "film's_change": {"furthest_move": "O by 0.40 Å"}, "atoms_within_3.5_Å_xyz": "O -0.54 -0.16 0.23; O 0.54 0.16 -0.23; O -0.18 1.08 2.22; O -1.13 -1.34 -1.77; Ga -1.19 0.44 -2.46; O -0.50 2.02 -1.85; O 0.74 -2.05 1.84; O 2.55 -1.41 -0.42; Ga 0.93 -0.39 2.78; Ga 1.19 2.27 1.53; O 2.28 0.67 2.07; Ga 1.37 -2.87 -0.16; O 0.55 -0.10 -3.22; Ga -1.65 2.80 -0.60; O 2.20 2.49 0.03; Ga 1.18 2.81 -1.50; O -3.07 0.16 1.48; O -2.91 1.26 -1.38; Ga 3.33 -0.32 0.96; Ga 0.29 -1.91 -2.91; Ga -1.98 1.37 2.53", "its_own_atoms'_wavenumbers_cm⁻¹": [1509, 312, 231, 199, 105, 90], "formation_energy_eV": {"r²SCAN": 1.34, "HSE06": 1.78, "DD-PBE0": 1.73, "HISS": 1.67, "HSE06, relaxed": 1.75}, "to_add_for_a_free_energy_eV": {"against": "0.2 bar of O₂", "100 °C": 0.65, "250 °C": 0.89}}, {"charge": "−1", "starting_structures": "14, of which 2 shared their charge with a band, or had another spin on the molecule", "it_is": "a superoxide ion", "bonds": ["O–O at 1.325 Å"], "its_anions": [{"atom": "O", "its_metals_(and_how_many_O_each_has)": "Ga at 2.08 Å (5 O), Ga at 2.24 Å (5 O)", "Bader_charge_e": -0.44, "spin": 0.41}, {"atom": "O", "its_metals_(and_how_many_O_each_has)": "Ga at 2.14 Å (5 O)", "Bader_charge_e": -0.39, "spin": 0.45}], "from_the_chosen_site_Å": 3.25, "film's_change": {"furthest_move": "O by 0.66 Å", "move_over_0.5_Å": "1 O", "bonds_broken": "1 Ga–O"}, "atoms_within_3.5_Å_xyz": "O -0.66 0.00 -0.06; O 0.66 0.00 0.06; Ga -0.94 -0.29 -2.10; Ga 1.23 1.44 1.55; O -0.13 0.34 2.48; O -0.46 1.53 -1.97; Ga -1.55 2.02 -0.45; O -0.89 -2.12 -1.49; Ga 1.26 2.09 -1.38; O 0.00 2.79 0.34; O 2.35 1.95 0.16; O -2.88 0.59 -1.19; O 0.70 -0.83 -3.01; O 2.36 -0.07 2.23; Ga 0.96 -1.11 2.92; O -2.44 1.88 1.24; Ga -1.92 0.65 2.69; O 2.63 -2.09 -0.27; O -3.01 -0.56 1.66; O 0.80 -2.77 1.98", "its_own_atoms'_wavenumbers_cm⁻¹": [1167, 449, 342, 286, 245, 196], "highest_filled_Kohn–Sham_level,_where_it's_over_the_valence_edge_and_lies_at_the_defect,_from_the_conduction_edge_eV": {"r²SCAN": -1.5, "HSE06": -2.8, "DD-PBE0": -4.13, "HISS": -3.95, "HSE06, relaxed": -2.57}, "formation_energy_eV": {"r²SCAN": 0.52, "HSE06": 0.74, "DD-PBE0": 0.18, "HISS": 0.25, "HSE06, relaxed": 0.7}, "of_which_the_images'_correction_in_r²SCAN_eV": 0.12, "to_add_for_a_free_energy_eV": {"against": "0.2 bar of O₂", "100 °C": 0.73}}, {"charge": "−2", "starting_structures": "49", "it_is": "a peroxide ion", "bonds": ["O–O at 1.448 Å"], "its_anions": [{"atom": "O", "its_metals_(and_how_many_O_each_has)": "Ga at 1.95 Å (4 O), Ga at 1.97 Å (4 O)", "Bader_charge_e": -0.69}, {"atom": "O", "its_metals_(and_how_many_O_each_has)": "Ga at 1.87 Å (3 O), Ga at 1.93 Å (4 O)", "Bader_charge_e": -0.73}], "from_the_chosen_site_Å": 4.58, "film's_change": {"furthest_move": "O by 0.94 Å", "move_over_0.5_Å": "4 O", "bonds_broken": "2 Ga–O", "bonds_made": "2 Ga–O"}, "its_own_atoms'_wavenumbers_cm⁻¹": [943, 725, 540, 429, 307, 176], "formation_energy_eV": {"r²SCAN": -0.77, "HSE06": -0.84, "DD-PBE0": -1.95, "HISS": -1.83, "HSE06, relaxed": -0.91}, "of_which_the_images'_correction_in_r²SCAN_eV": 0.46, "to_add_for_a_free_energy_eV": {"against": "0.2 bar of O₂", "100 °C": 0.8}}], "between_the_charges'_forms_in_r²SCAN_Å": {"0 and −1": 0.7, "0 and −2": 6.8, "−1 and −2": 7.3}, "levels_from_the_conduction_edge_eV": {"(0/−2)": {"r²SCAN": -1.05, "HSE06": -1.31, "DD-PBE0": -1.84, "HISS": -1.75, "HSE06, relaxed": -1.33}, "(0/−1)": {"r²SCAN": -0.81, "HSE06": -1.04, "DD-PBE0": -1.55, "HISS": -1.42, "HSE06, relaxed": -1.05}, "(−1/−2)": {"r²SCAN": -1.29, "HSE06": -1.57, "DD-PBE0": -2.14, "HISS": -2.08, "HSE06, relaxed": -1.61}}, "correlation_energy_U,_the_second_electron's_level_less_the_first's_eV": {"r²SCAN": -0.47, "HSE06": -0.53, "DD-PBE0": -0.58, "HISS": -0.66, "HSE06, relaxed": -0.56}, "stablest_of_these_charges_at_the_conduction_edge,_before_any_hop": {"r²SCAN": "−2", "HSE06": "−2", "DD-PBE0": "−2", "HISS": "−2", "HSE06, relaxed": "−2"}, "those_methods_agree_on_it": true, "note_on_the_runs": "A run of rough relaxations has up to four, with the time of all and the steps of the longest.", "run_times": ["rough r²SCAN relaxations of a search, in our DFT code, 8 runs (180 to 182 atoms): 42 to 4,866 s each on 8 vCPUs (AMD EPYC, Intel Xeon).", "rough r²SCAN relaxations of a search, in our DFT code, 31 runs (180 to 182 atoms): 88 to 2,991 s each on 4 vCPUs (AMD EPYC, Intel Xeon).", "relaxations with a learned potential, and not DFT, 2 runs (182 atoms): 6 to 8 s each on one shared H100.", "r²SCAN relaxation and single point, in our DFT code (182 atoms): 1,001 s on 16 vCPUs (Intel Xeon).", "single points in HSE06, DD-PBE0, HISS, with the search for lower states, in our DFT code, 3 runs (182 atoms): 58 to 267 s each on one H100.", "HSE06 relaxation and single point, in our DFT code, 3 runs (182 atoms): 34 to 99 s each on one H100.", "r²SCAN force constants by finite differences, in our DFT code, 4 runs (180 to 182 atoms): 322 to 1,026 s each on 8 vCPUs (AMD EPYC).", "r²SCAN relaxation and single point, in our DFT code, 3 runs (180 to 182 atoms): 204 to 426 s each on 8 vCPUs (AMD EPYC).", "the molecule O₂ in each method, in our DFT code (2 atoms): 46 s on one H200.", "single points in HSE06, DD-PBE0, HISS, with the search for lower states, in our DFT code (180 atoms): 44 s on one H200.", "HSE06 relaxation and single point, in our DFT code (180 atoms): 22 s on one H200.", "single points in r²SCAN, HSE06, DD-PBE0, HISS, with the search for lower states, in our DFT code (180 atoms): 117 s on one H200.", "single points in HSE06, with the search for lower states, in our DFT code (180 atoms): 40 s on one H200."]}